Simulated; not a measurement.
{"formula": "Ga4SnSb2Te", "space_group": "I-42m", "property": "vacancy", "of": {"defect": "Ga vacancy", "charge": 0}, "method": {"name": "r²SCAN+rVV10 supercell, relaxed in a fixed cell", "program": "dft", "known_error": "In 25 pure metals the vacancy's energy was 0.3 eV from the measured one on average and up to 1.1 eV off, and five vacancies other than O's in compounds with a gap were 0.2 to 1.1 eV too low; no alloy or metallic compound was checked, and of magnetic compounds only two oxides, whose O vacancies were 0.3 and 0.9 eV too high."}, "notes": ["It is in a supercell of 64 atoms that repeats every 12.3 Å.", "This functional tends to spread holes that may really be localised, with a distortion and a deep level, and no starting structure was made to localise a single one.", "Only the neutral defect was calculated, though in a crystal with a gap a charged one may cost less.", "The values leave out spin–orbit coupling.", "The remaining notes are on the crystal's structure and ground state.", "The ground state's two gaps alone don't show whether spin–orbit coupling has inverted the bands.", "Without spin–orbit coupling, a narrow gap in r²SCAN+rVV10 of a compound of Sb, Te, Hg or Tl can be too wide as well as too narrow.", "With spin–orbit coupling a gap in r²SCAN+rVV10 is usually too narrow, unless the bands are inverted, so it needn't be nearer the real one than the gap without."], "caution": "Some of these results are doubtful; see the notes after them.", "values": {"formation_energy_with_its_atom_put_in_its_element_eV": 1.73, "the_same_with_no_atom_moved_eV": 2.31, "element_as": "α-Ga (space group Cmce)", "change_of_net_moment_muB": null}, "structure": {"cell": {"a": 6.131, "c": 12.32}, "sites": [["Ga", "8i", 0.2408, 0.2408, 0.1265], ["Sn", "2a", 0, 0, 0], ["Sb", "4d", 0, 0.5, 0.25], ["Te", "2b", 0, 0, 0.5]], "relaxed_in": "r²SCAN+rVV10", "starting_structure": "a calculated one from the Alexandria database"}, "ground_state": {"method": "r²SCAN+rVV10", "program": "dft", "energy_above_hull_meV_per_atom": 21, "magnetic_order": "none"}, "notes_on_the_results": {"notes": ["Relaxing moves the nearest atoms: 1 Sn by 0.41 Å inwards; 2 Sb by 0.37 Å inwards; 1 Te by 0.12 Å inwards. The distances that shorten by 0.4 Å or more, to under 3.6 Å, are 2 Sb–Sn from 4.35 to 3.56 Å.", "It has no moment in this cell, where both spins share an odd number of electrons equally, though a lone vacancy would have at least one unpaired. The crystal's gap in r²SCAN+rVV10 is 0.46 eV, and the vacancy leaves 3.0 holes in the valence band or near it. Electrons or holes crowd the band of so small a cell, and an estimate of that, 0.11 eV, has been taken off the energy. Even so, the vacancy's energy can lie 0.5 eV from a lone one's.", "A learned potential (PET-OMat) gave DFT its first guess, and found no other low minimum by pushing the atoms around this vacancy. From the undistorted crystal, DFT reached the same energy. Four further starting structures for DFT had a new bond between two of the vacancy's anions, or one anion moved into the empty site. Those gave no clearly lower form. Also relaxed: the same site from a starting structure with an anion in the empty site, 0.74 eV higher (its largest move is Sb's 1.58 Å and its shortest new contact is Ga–Ga at 2.62 Å).", "The crystal lies above a mixture that has elemental Ga, so Ga's chemical potential in it may be above the element's, which would raise the energy by as much."]}, "run_times": {"this_property": ["The learned potential PET-OMat, relaxations of a supercell with a vacancy (63 atoms, 1 defect position): 29 s on 16 vCPUs (Intel Xeon).", "r²SCAN+rVV10 relaxation in a fixed cell, 7 runs (9 k-points): from 64 s (64 atoms, 5 steps) to 4.2 min (63 atoms, 13 steps) on 16 vCPUs (AMD EPYC), summing to 14 min.", "r²SCAN+rVV10 single point, 14 runs (63 atoms): from 47 s (9 k-points, spin-polarised) to 94 s (3×3×3 k-mesh) on 16 vCPUs (AMD EPYC), summing to 17 min.", "r²SCAN+rVV10 single point, 2 runs (8 atoms): 13 s (72 k-points) and 20 s (6×6×6 k-mesh) on 4 vCPUs (AMD EPYC).", "Together these used 8.4 vCPU-hours.", "Its runs, timed or not, include those on the perfect crystal, but not any shared ones behind its element's energy."]}}